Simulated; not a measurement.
{"formula": "TaNiP", "space_group": "P2_1/m", "property": "plasma frequency and Fermi velocity", "method": {"name": "r²SCAN", "program": "The DFT code and BoltzTraP2 26.3.1", "known_error": "In our tests on 28 metals, its plasma frequencies missed the measured ones by 13% in the median and were mostly too high, most of all in the magnets Fe and FeSn, at 1.7 and 2.6 times the measured."}, "notes": ["BoltzTraP2 interpolated the bands from 1768 irreducible k-points. The sums over the Fermi surface are at 300 K, without spin–orbit coupling. The plasma frequency is Drude's, unscreened. All electrons are taken to have one mean free path λ, which isn't calculated. Correlations that make electrons heavier are left out."], "caution": "The crystal's structure or ground state is in some doubt; see the notes after the results.", "values": {"plasma_frequency_eV": 2.41, "rms_fermi_velocity_1e5_m_per_s": 2.37, "resistivity_times_mean_free_path_1e-16_ohm_m2": 21.9, "lowest_plasma_frequency_eV": 2.17, "highest_plasma_frequency_eV": 2.64, "resistivity_times_mean_free_path_along_best_axis_1e-16_ohm_m2": 17.8, "resistivity_times_mean_free_path_along_worst_axis_1e-16_ohm_m2": 27.1}, "structure": {"cell": {"a": 6.152, "b": 3.557, "c": 10.533, "beta": 90.9}, "sites": [["Ta", "2e", 0.0251, 0.25, 0.1162], ["Ta", "2e", 0.1391, 0.25, 0.4205], ["Ta", "2e", 0.5321, 0.25, 0.2138], ["Ni", "2e", 0.1353, 0.25, 0.7033], ["Ni", "2e", 0.5177, 0.25, 0.586], ["Ni", "2e", 0.6497, 0.25, 0.9567], ["P", "2e", 0.2736, 0.25, 0.9167], ["P", "2e", 0.7254, 0.25, 0.4142], ["P", "2e", 0.7684, 0.25, 0.7487]], "relaxed_in": "r²SCAN", "starting_structure": "a calculated one from the Alexandria database"}, "ground_state": {"method": "r²SCAN", "program": "dft", "energy_above_hull_meV_per_atom": 59, "magnetic_order": "none"}, "notes_on_the_results": {"notes": ["The plasma frequency is 2.64 eV along b, 2.41 at 2° from the normal to the ab plane and 2.17 at 2° from a, with a root mean square of 2.41. On their own k-mesh, these sums have 0.51 states per eV and atom at the Fermi level.", "The resistivity times λ is 17.8 × 10⁻¹⁶ Ω m² along b, 22.6 at 18° from the normal to the ab plane and 27.1 at 18° from a, with a harmonic mean of 21.9.", "The remaining notes are on the crystal's structure and ground state.", "Another structure of this formula, one from the Materials Project in space group Pnma, lies 59 meV per atom below the crystal."]}, "run_times": {"this_property": ["r²SCAN single point with band energies, 8 runs (18 atoms, 192 k-points): from 22 s (bands at 104 k-points) to 79 s (bands at 884 k-points) on 16 vCPUs (Intel Xeon), summing to 6.8 min.", "BoltzTraP2, band interpolation and Boltzmann transport, 4 runs (18 atoms, 8 bands): from 3 s (104 irreducible k-points) to 17 s (1,768 irreducible k-points) on 4 vCPUs (Intel Xeon), summing to 30 s.", "Together these used 1.8 vCPU-hours."]}}